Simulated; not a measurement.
{"step": "MoO2Br2* + Si* → MoO2Br* + SiBr*", "face": "Mo₅Si₃(110)", "about": "Part of a network of reactions for the thermal atomic layer deposition of Mo5Si3 on itself. The slab was cut from the crystal at rev-vdW-DF2's lattice (a = 9.661, c = 4.905 Å), and is 6.8 Å thick, with its lowest 39% of atoms held and Si outermost. In rev-vdW-DF2 it had the lowest surface energy of 18 endings of 3 low-index faces that aren't polar, each in its smallest cell, at chemical potentials midway between those of the film's equilibria with its two neighbouring solids. In rev-vdW-DF2's tests of this slab with Cl, CO and an adatom, a finer k-mesh than the energies' moved an energy of adsorption by up to 0.01 eV (0.7%), a wider cell (where the site was the same) by 0.010 eV (0.5%), and more held layers by 0.11 eV (5.8%), where the percentages are of those energies' mean size.", "method": "Plane-wave PAW DFT in our DFT code. rev-vdW-DF2 made the structures and vibrations, from starts that learned potentials proposed, and r²SCAN+rVV10, optB88-vdW and RPBE are single points on those structures. optB88-vdW is close kin to rev-vdW-DF2, so their agreement shows little, and RPBE has no dispersion, so it binds large fragments too weakly. A star marks what is adsorbed. Each fragment is alone in its cell on a clean face, where a film that grows is crowded and rough. Energies are electronic, with no zero-point energy unless they say so. The slab is Mo30Si24, with its lowest 21 atoms held, in a cell of 1.01 nm² by 22.5 Å, with a dipole correction. Its k-mesh is 2×2 shifted for structures and 3×3 for energies, which are extrapolated from a Gaussian smearing of 0.2 eV. Each energy had a search for lower electronic states. rev-vdW-DF2's also tested for a magnet, and the other methods have spin only where it found one. Wavenumbers are with the slab held still, so by the reduced mass the stretch of a bond to one of its atoms is too low, by up to about half where that atom is much the lighter. Reactants and products are each at their lowest found, and apart, from runs that aren't among those timed here. For a metal complex that any cycle doses, a whole silane, H2, O2, O3 and N2O, that is only among the forms in which it lands from the gas. Atoms count as bonded within 1.22 times the sum of their covalent radii plus 0.1 Å, and hollows of different stacking aren't told apart.", "search": "The learned potential PET-MAD began 18 scans and 40 guesses with the bonds half made, and refined the lowest, which it also tried at 24 other places. Another learned potential climbed from 32 copies of the lowest tops. DFT tried 3 of the lowest paths, and a lower one may exist. Moves between sites and conformers are taken to be faster than the step. One calculator jumped between all these structures, which is the likely cause of any warning on its trajectory's energy.", "known_errors": ["Against 15 barriers of small molecules on Ru, Rh, Ir and NiAl, derived from measurements (three are those of functionals that match molecular beams, one of them RPBE), the mean absolute error was 0.41 eV (46% of the mean size) in rev-vdW-DF2, 0.50 (55%) in r²SCAN+rVV10, 0.35 (39%) in optB88-vdW and 0.16 (18%) in RPBE. On average rev-vdW-DF2 put the 7 from the gas 0.56 eV (77%) too low, the 5 splittings on the surface 0.29 eV (31%) too low and the 3 recombinations 0.28 eV (22%) too high. In rev-vdW-DF2, 29 differences between them of over 0.2 eV (0.87 on average) were 58% off, and 86% had the right sign. So rev-vdW-DF2 missed our pass mark (0.2 eV and 25%, with differences under 50% off and 85% right in sign). RPBE met it. Trends between faces are barely tested. No measured case had a halogen, a precursor or a large ligand, or was on Mo or a silicide.", "In all 26 whole reactions that were checked against tabulated enthalpies (of metal halides, carbonyls and RuO₄), all four methods put the way from the gaseous precursor to the film too far uphill, by a mean 1.6 to 1.9 eV a molecule (47% to 57% of the mean size). Their spread doesn't show this error, and how it's shared among the steps is unknown.", "A random 162 steps were searched again on PET-MAD alone, about three times as hard and from another seed. In rev-vdW-DF2 its top was over 0.1 eV lower (about 14% of a typical barrier) in 24, and that much higher in 11. Only 10 of the lower ones were converged saddles that lead to the products, and those were at most 0.5 eV lower.", "As a test of the program alone, VASP made r²SCAN+rVV10 single points on the same structures for 1099 steps of smaller fragments without spin. Its barriers differed from our DFT code's by a mean 0.004 eV (0.6% of their mean size), and by at most 0.03."], "outcome": "The top is a saddle that was converged on DFT's forces, with a negative curvature along its mode. DFT relaxations from its two sides gave the structures before and after it. Those could stop at 0.05 eV/Å, so either may be a shelf and no true minimum.", "top_above_the_reactants_eV": {"rev-vdW-DF2": 0.97, "r²SCAN+rVV10": 1.19, "optB88-vdW": 0.79, "RPBE": 0.93, "range": "0.40 eV, 41% of their mean size (0.40 eV without RPBE)"}, "reaction_energy_eV": {"rev-vdW-DF2": -0.52, "r²SCAN+rVV10": -0.49, "optB88-vdW": -0.62, "RPBE": -0.74, "range": "0.25 eV, 42% of their mean size (0.13 eV without RPBE)", "signs": "agree"}, "rates": {"about": "By transition-state theory, at kT/h over the highest in free energy of the top and the two sides, with no tunnelling, diffusion or count of equivalent paths. Where two fragments meet, a constant is per site, and is to be multiplied by both coverages. The adsorbate's atoms vibrate harmonically on a rigid slab, with imaginary modes and those under 50 cm⁻¹ raised to that, which understates the entropy of what is loosely bound.", "°C": [200, 300, 400], "forward": {"rev-vdW-DF2_zero_point_change_to_the_top_eV": -0.02, "rev-vdW-DF2_prefactor_over_the_top_at_300_°C_per_s": "1.2e+13", "log10_rate_constant_per_s": {"rev-vdW-DF2": [2.9, 4.7, 6.0], "r²SCAN+rVV10": [0.5, 2.7, 4.3], "optB88-vdW": [4.8, 6.3, 7.3], "RPBE": [3.3, 5.0, 6.2], "range": [4.3, 3.6, 3.0], "range_without_RPBE": [4.3, 3.6, 3.0]}}, "backward": {"rev-vdW-DF2_zero_point_change_to_the_top_eV": -0.01, "rev-vdW-DF2_prefactor_over_the_top_at_300_°C_per_s": "3.9e+12", "log10_rate_constant_per_s": {"rev-vdW-DF2": [-3.2, -0.4, 1.5], "r²SCAN+rVV10": [-5.2, -2.1, 0.1], "optB88-vdW": [-2.3, 0.3, 2.1], "RPBE": [-5.1, -2.0, 0.2], "range": [2.9, 2.4, 2.0], "range_without_RPBE": [2.9, 2.4, 2.0]}}}, "in_rev-vdW-DF2": {"apart": {"MoO2Br2*": "Mo to 3 Mo and 3 Si; Br to 2 Mo (×2); O to 1 Si (×2)", "Si*": "Si to 3 Mo and 3 Si", "MoO2Br*": "Mo to 3 Mo and 3 Si; Br to 2 Mo; O to 1 Si; O to 2 Mo", "SiBr*": "Si to 2 Mo and 1 Si"}, "along_the_path": {"before": {"eV_against_the_top_on_the_structures_mesh": -0.5, "parting_Mo1–Br2_Å": 2.82, "forming_Br2–Si6_Å": 4.0, "bonded": "Mo to 2 Mo and 2 Si; Br to 1 Si; Br to 1 Mo; O to 1 Si (×2); Si to 2 Mo and 1 Si"}, "top": {"eV_against_the_top_on_the_structures_mesh": 0.0, "parting_Mo1–Br2_Å": 3.03, "forming_Br2–Si6_Å": 2.58, "bonded": "Mo to 2 Mo and 2 Si; Br to 1 Mo; O to 1 Si (×2); Si to 2 Mo and 1 Si"}, "after": {"eV_against_the_top_on_the_structures_mesh": -0.96, "parting_Mo1–Br2_Å": 6.0, "forming_Br2–Si6_Å": 2.23, "bonded": "Mo to 2 Mo and 2 Si; O to 1 Si (×2); Si to 2 Mo and 1 Si"}}, "at_the_top": {"bonds_to_the_slab_Å": {"Mo1–Mo(s)": [2.36, 3.31], "Mo1–Si(s)": [2.77, 3.01], "Br3–Mo(s)": [2.82], "O4–Si(s)": [1.72], "O5–Si(s)": [1.7], "Si6–Mo(s)": [2.43, 2.55], "Si6–Si(s)": [2.51]}, "own_bonds_Å": {"Mo1–Br2": 3.03, "Mo1–Br3": 2.52, "Mo1–O4": 1.89, "Mo1–O5": 1.93, "Br2–Si6": 2.58}, "bader_charge_e": -1.93, "bader_charges_e": {"Mo1": 1.37, "Br2": -0.5, "Br3": -0.45, "O4": -1.27, "O5": -1.3, "Si6": 0.2}, "work_function_eV": {"clean": 4.92, "with_it": 5.05}, "d_band_centre_of_the_bonded_atoms_when_clean_eV": -0.32, "largest_move_of_a_slab_atom_Å": 0.24, "wavenumbers_cm-1": "75i 40 77 88 96 107 132 133 197 202 221 249 259 312 506 527 591 607", "structure_Å": "Mo1 0.00 0.00 1.26; Br2 -1.80 2.15 2.40; Br3 -2.16 -1.11 1.93; O4 0.71 -1.73 0.95; O5 1.64 0.91 1.70; Si6 -3.88 2.53 0.94; Si(s) 0.82 -2.11 -0.73; Mo(s) -0.26 0.76 -0.96; Mo(s) -2.14 -1.34 -0.88; Si(s) 2.17 1.31 0.13; Si(s) -2.87 1.29 -0.99; Mo(s) -3.72 4.03 -0.97; Mo(s) -5.59 1.92 -0.86"}}, "run_times": ["a search for a fragment's poses with the learned potential PET-MAD (59 atoms): 894 s on 16 vCPUs (AMD EPYC).", "a search for a step's saddles with the learned potential PET-MAD (60 atoms): 1,662 s on 16 vCPUs (Intel Xeon).", "rev-vdW-DF2 search for a saddle and its ends in our DFT code, with the learned potential PET-MAD choosing the steps, 2 runs (60 atoms): 990 to 1,095 s each on 16 vCPUs (Intel Xeon).", "rev-vdW-DF2 relaxation of a slab in our DFT code (54 atoms): 20 s on 16 vCPUs (AMD EPYC).", "rev-vdW-DF2 single point on a slab in our DFT code, with a search for lower electronic states, 3 runs (54 to 60 atoms): 14 to 415 s each on 16 vCPUs (AMD EPYC, Intel Xeon).", "r²SCAN+rVV10 single point on a slab in our DFT code, with a search for lower electronic states, 2 runs (54 to 60 atoms): 105 to 146 s each on 16 vCPUs (Intel Xeon).", "optB88-vdW single point on a slab in our DFT code, with a search for lower electronic states, 2 runs (54 to 60 atoms): 19 to 58 s each on 16 vCPUs (AMD EPYC).", "RPBE single point on a slab in our DFT code, with a search for lower electronic states, 2 runs (54 to 60 atoms): 16 to 22 s each on 16 vCPUs (AMD EPYC).", "searches for saddles and their ends with a learned potential, and not DFT (60 atoms): 52 s on one shared H100.", "rev-vdW-DF2 force constants of an adsorbate by finite differences in our DFT code (60 atoms): 701 s on 16 vCPUs (Intel Xeon)."]}